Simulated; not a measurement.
{"formula": "Y2AuAl", "space_group": "P4/mmm", "property": "plasma frequency and Fermi velocity", "method": {"name": "r²SCAN", "program": "The DFT code and BoltzTraP2 26.3.1", "known_error": "In our tests on 28 metals, its plasma frequencies missed the measured ones by 13% in the median and were mostly too high, most of all in the magnets Fe and FeSn, at 1.7 and 2.6 times the measured."}, "notes": ["BoltzTraP2 interpolated the bands from 196 irreducible k-points. The sums over the Fermi surface are at 300 K, without spin–orbit coupling. The plasma frequency is Drude's, unscreened. All electrons are taken to have one mean free path λ, which isn't calculated. Correlations that make electrons heavier are left out."], "structure": {"cell": {"a": 3.549, "c": 7.45}, "sites": [["Y", "2g", 0, 0, 0.2426], ["Au", "1c", 0.5, 0.5, 0], ["Al", "1d", 0.5, 0.5, 0.5]], "relaxed_in": "r²SCAN", "starting_structure": "a calculated one from the Alexandria database"}, "values": {"plasma_frequency_eV": 4.22, "rms_fermi_velocity_1e5_m_per_s": 5.89, "resistivity_times_mean_free_path_1e-16_ohm_m2": 17.0, "lowest_plasma_frequency_eV": 4.02, "highest_plasma_frequency_eV": 4.6, "resistivity_times_mean_free_path_along_best_axis_1e-16_ohm_m2": 13.9, "resistivity_times_mean_free_path_along_worst_axis_1e-16_ohm_m2": 19.1}, "ground_state": {"method": "r²SCAN", "program": "dft", "energy_above_hull_meV_per_atom": 53, "magnetic_order": "none"}, "notes_on_the_results": {"notes": ["The plasma frequency is 4.02 eV in the ab plane and 4.60 along c, with a root mean square of 4.22. On their own k-mesh, these sums have 0.46 states per eV and atom at the Fermi level.", "The resistivity times λ is 19.1 × 10⁻¹⁶ Ω m² in the ab plane and 13.9 along c, with a harmonic mean of 17.0.", "The remaining notes are on the crystal's structure and ground state.", "Another structure of this formula, one from Alexandria in space group Amm2, lies 23 meV per atom below the crystal."]}, "run_times": {"this_property": ["r²SCAN single point with band energies, 3 runs (4 atoms, 486 k-points): from 9 s (bands at 90 k-points) to 22 s (bands at 320 k-points) on 4 vCPUs (Intel Xeon), summing to 43 s.", "BoltzTraP2, band interpolation and Boltzmann transport, 2 runs (4 atoms, 5 bands): 6 s (90 irreducible k-points) and 6 s (196 irreducible k-points) on 4 vCPUs (AMD EPYC).", "Together these used 3.7 vCPU-minutes."]}}